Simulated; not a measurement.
{"material": "amorphous Sc₀.₆Al₀.₄O₁.₅ on 4H-SiC", "family": "amorphous insulators on GaN and silicon carbide", "design": {"channel": "4H-SiC", "host": "Sc", "guest": "Al", "share": 0.4, "nitrogen": 0}, "what": "one periodic stack of amorphous Sc₀.₆Al₀.₄O₁.₅ and 4H-SiC(0001), with two interfaces", "formula": "Al17Sc25C120H24O75Si120", "method": "Quenched from the melt with the learned potential PET-MAD, and partly relaxed in r²SCAN with the channel's inner planes held. The barriers use this stack's line-up, HSE06 edges for the channel, and dielectric-dependent PBE0 edges for the vibrating glass. The channel is two mirrored halves, whose backs are capped with hydrogen and face each other across a gap.", "check_against_measurements": {"summary": "Barriers for holes were compared with 18 photoemission values from three groups, mostly of simple oxides on GaN. A change of insulator within one group's values was 0.63 eV off, against 1.03 eV for predicting no change, but among the metal oxides alone it was hardly better than predicting no change. Barriers for electrons failed the same check (1.6 eV off, no better than no change), and oxynitrides, the interface's own dipole and the other properties are unchecked.", "properties": {"barrier for holes": {"bar": "missed, with an error in a change of 0.63 eV, where 0.5 was allowed and predicting no change gives 1.03", "least_change_taken_as_resolved": "0.65 eV"}}, "failed": {"barrier for electrons": "an error in a change of 1.63 eV, against a bar of 0.50 and 1.60 for predicting no change"}}, "known_limit": "Against 12 measured cases on GaN and SiC, ten of this method's conduction edges were within about 0.8 eV, as often high as low. MgO's was about 3 eV too low, and that of an oxide of Al and Ti 1.5 eV too high. So a change in the barrier for electrons between insulators was no better than predicting none.", "caveats": ["By our own rule, a cell is partly crystallised if its cations' strongest Bragg peak is over half a perfect crystal's. Glassy ones have 0.15 to 0.4 of it, and some lie between.", "The hybrid's gaps of these glasses can miss those of real films by about 2 eV either way. Silica's is 9.9 eV against a measured 8.9 (Afanas'ev and Stesmans, 2000), and MgO's barriers on GaN are 2.3 eV for holes and 0.1 for electrons, against a measured 1.2 and 2.8 (Supardan and colleagues, 2019)."], "quench_ps": 14.1, "partly_crystallised": false, "strongest_bragg_peak_of_the_cations": 0.197, "barriers_ev": {"electrons": 1.12, "holes": 2.195}, "r2scan_gap_at_one_k_point_ev": 3.094, "largest_force_left_ev_angstrom": 0.091, "structure_from_learned_potential": {"lattice_angstrom": [[9.228, 5.328, 0.0], [-9.228, 5.328, 0.0], [0.0, 0.0, 44.928]], "sites_fractional": [["Si", 0.0026, 0.5019, 0.6086], ["Si", 0.1676, 0.8383, 0.6101], ["Si", 0.9977, 0.0032, 0.6117], ["Si", 0.1688, 0.3406, 0.6084], ["Si", 0.3367, 0.6746, 0.611], ["Si", 0.3361, 0.1733, 0.6111], ["Si", 0.5026, 0.503, 0.6096], ["Si", 0.6659, 0.8329, 0.6121], ["Si", 0.5029, 0.0067, 0.6107], ["Si", 0.6701, 0.3385, 0.608], ["Si", 0.8372, 0.6713, 0.6097], ["Si", 0.8391, 0.1724, 0.6113], ["C", 0.1686, 0.6712, 0.5963], ["C", 0.3353, 0.0053, 0.5966], ["C", 0.1671, 0.1696, 0.5972], ["C", 0.337, 0.5066, 0.596], ["C", 0.504, 0.8392, 0.5969], ["C", 0.5012, 0.3365, 0.5955], ["C", 0.6688, 0.6703, 0.5965], ["C", 0.8313, 0.0016, 0.5976], ["C", 0.6711, 0.1703, 0.5966], ["C", 0.8367, 0.5049, 0.5952], ["C", 0.002, 0.8393, 0.5962], ["C", 0.0007, 0.3351, 0.5949], ["Si", 0.1672, 0.6676, 0.5541], ["Si", 0.3335, 0.0009, 0.5543], ["Si", 0.1666, 0.1665, 0.5544], ["Si", 0.3341, 0.5015, 0.554], ["Si", 0.5011, 0.8345, 0.5545], ["Si", 0.4997, 0.3336, 0.5537], ["Si", 0.6669, 0.6676, 0.5542], ["Si", 0.8324, 1.0, 0.5547], ["Si", 0.6675, 0.1668, 0.5542], ["Si", 0.834, 0.5011, 0.5535], ["Si", 0.0004, 0.8346, 0.5541], ["Si", 0.9995, 0.333, 0.5534], ["C", 0.1667, 0.5, 0.54], ["C", 0.3333, 0.8333, 0.54], ["C", 0.1667, 1.0, 0.54], ["C", 0.3333, 0.3333, 0.54], ["C", 0.5, 0.6667, 0.54], ["C", 0.5, 0.1667, 0.54], ["C", 0.6667, 0.5, 0.54], ["C", 0.8333, 0.8333, 0.54], ["C", 0.6667, 1.0, 0.54], ["C", 0.8333, 0.3333, 0.54], ["C", 0.0, 0.6667, 0.54], ["C", 0.0, 0.1667, 0.54], ["Si", 0.1667, 0.5, 0.4979], ["Si", 0.3333, 0.8333, 0.4979], ["Si", 0.1667, 1.0, 0.4979], ["Si", 0.3333, 0.3333, 0.4979], ["Si", 0.5, 0.6667, 0.4979], ["Si", 0.5, 0.1667, 0.4979], ["Si", 0.6667, 0.5, 0.4979], ["Si", 0.8333, 0.8333, 0.4979], ["Si", 0.6667, 1.0, 0.4979], ["Si", 0.8333, 0.3333, 0.4979], ["Si", 0.0, 0.6667, 0.4979], ["Si", 0.0, 0.1667, 0.4979], ["C", 0.1667, 0.6667, 0.4838], ["C", 0.3333, 0.0, 0.4838], ["C", 0.1667, 0.1667, 0.4838], ["C", 0.3333, 0.5, 0.4838], ["C", 0.5, 0.8333, 0.4838], ["C", 0.5, 0.3333, 0.4838], ["C", 0.6667, 0.6667, 0.4838], ["C", 0.8333, 0.0, 0.4838], ["C", 0.6667, 0.1667, 0.4838], ["C", 0.8333, 0.5, 0.4838], ["C", 0.0, 0.8333, 0.4838], ["C", 0.0, 0.3333, 0.4838], ["Si", 0.1667, 0.6667, 0.4418], ["Si", 0.3333, 0.0, 0.4418], ["Si", 0.1667, 0.1667, 0.4418], ["Si", 0.3333, 0.5, 0.4418], ["Si", 0.5, 0.8333, 0.4418], ["Si", 0.5, 0.3333, 0.4418], ["Si", 0.6667, 0.6667, 0.4418], ["Si", 0.8333, 0.0, 0.4418], ["Si", 0.6667, 0.1667, 0.4418], ["Si", 0.8333, 0.5, 0.4418], ["Si", 0.0, 0.8333, 0.4418], ["Si", 0.0, 0.3333, 0.4418], ["C", 1.0, 0.5, 0.4279], ["C", 0.1667, 0.8333, 0.4279], ["C", 0.0, 0.0, 0.4279], ["C", 0.1667, 0.3333, 0.4279], ["C", 0.3333, 0.6667, 0.4279], ["C", 0.3333, 0.1667, 0.4279], ["C", 0.5, 0.5, 0.4279], ["C", 0.6667, 0.8333, 0.4279], ["C", 0.5, 1.0, 0.4279], ["C", 0.6667, 0.3333, 0.4279], ["C", 0.8333, 0.6667, 0.4279], ["C", 0.8333, 0.1667, 0.4279], ["Si", 1.0, 0.5, 0.3858], ["Si", 0.1667, 0.8333, 0.3858], ["Si", 0.0, 0.0, 0.3858], ["Si", 0.1667, 0.3333, 0.3858], ["Si", 0.3333, 0.6667, 0.3858], ["Si", 0.3333, 0.1667, 0.3858], ["Si", 0.5, 0.5, 0.3858], ["Si", 0.6667, 0.8333, 0.3858], ["Si", 0.5, 1.0, 0.3858], ["Si", 0.6667, 0.3333, 0.3858], ["Si", 0.8333, 0.6667, 0.3858], ["Si", 0.8333, 0.1667, 0.3858], ["C", 0.1667, 0.6667, 0.3718], ["C", 0.3333, 0.0, 0.3718], ["C", 0.1667, 0.1667, 0.3718], ["C", 0.3333, 0.5, 0.3718], ["C", 0.5, 0.8333, 0.3718], ["C", 0.5, 0.3333, 0.3718], ["C", 0.6667, 0.6667, 0.3718], ["C", 0.8333, 0.0, 0.3718], ["C", 0.6667, 0.1667, 0.3718], ["C", 0.8333, 0.5, 0.3718], ["C", 0.0, 0.8333, 0.3718], ["C", 0.0, 0.3333, 0.3718], ["H", 0.1667, 0.6667, 0.3479], ["H", 0.3333, 0.0, 0.3479], ["H", 0.1667, 0.1667, 0.3479], ["H", 0.3333, 0.5, 0.3479], ["H", 0.5, 0.8333, 0.3479], ["H", 0.5, 0.3333, 0.3479], ["H", 0.6667, 0.6667, 0.3479], ["H", 0.8333, 0.0, 0.3479], ["H", 0.6667, 0.1667, 0.3479], ["H", 0.8333, 0.5, 0.3479], ["H", 0.0, 0.8333, 0.3479], ["H", 0.0, 0.3333, 0.3479], ["Si", 0.9936, 0.5001, 0.0029], ["Si", 0.1606, 0.8305, 0.9971], ["Si", 0.9967, 0.0017, 0.9968], ["Si", 0.1678, 0.3344, 0.0003], ["Si", 0.331, 0.667, 0.0026], ["Si", 0.3311, 0.1631, 0.0007], ["Si", 0.4969, 0.4987, 0.0004], ["Si", 0.6582, 0.8301, 0.9989], ["Si", 0.4966, 0.996, 0.0003], ["Si", 0.6666, 0.3323, 0.0018], ["Si", 0.8219, 0.6613, 0.9989], ["Si", 0.8379, 0.1714, 0.9978], ["C", 0.1626, 0.6677, 0.0143], ["C", 0.3288, 0.996, 0.0132], ["C", 0.1642, 0.1649, 0.0135], ["C", 0.3318, 0.4991, 0.0144], ["C", 0.497, 0.8334, 0.0154], ["C", 0.4982, 0.3312, 0.0142], ["C", 0.6609, 0.6661, 0.0142], ["C", 0.8307, 0.0006, 0.0116], ["C", 0.6672, 0.1647, 0.0129], ["C", 0.8281, 0.4997, 0.0156], ["C", 0.9945, 0.8325, 0.0111], ["C", 0.0005, 0.334, 0.0141], ["Si", 0.1661, 0.6678, 0.0562], ["Si", 0.3319, 0.9986, 0.0557], ["Si", 0.1659, 0.1659, 0.0557], ["Si", 0.3334, 0.4997, 0.0564], ["Si", 0.5001, 0.8338, 0.0566], ["Si", 0.4998, 0.3331, 0.0563], ["Si", 0.6658, 0.6667, 0.0559], ["Si", 0.8332, 0.0003, 0.0548], ["Si", 0.6673, 0.166, 0.0557], ["Si", 0.8322, 0.5003, 0.0568], ["Si", 0.999, 0.8334, 0.0547], ["Si", 0.0001, 0.3329, 0.0562], ["C", 0.1667, 0.5, 0.0699], ["C", 0.3333, 0.8333, 0.0699], ["C", 0.1667, 1.0, 0.0699], ["C", 0.3333, 0.3333, 0.0699], ["C", 0.5, 0.6667, 0.0699], ["C", 0.5, 0.1667, 0.0699], ["C", 0.6667, 0.5, 0.0699], ["C", 0.8333, 0.8333, 0.0699], ["C", 0.6667, 1.0, 0.0699], ["C", 0.8333, 0.3333, 0.0699], ["C", 0.0, 0.6667, 0.0699], ["C", 0.0, 0.1667, 0.0699], ["Si", 0.1667, 0.5, 0.1121], ["Si", 0.3333, 0.8333, 0.1121], ["Si", 0.1667, 1.0, 0.1121], ["Si", 0.3333, 0.3333, 0.1121], ["Si", 0.5, 0.6667, 0.1121], ["Si", 0.5, 0.1667, 0.1121], ["Si", 0.6667, 0.5, 0.1121], ["Si", 0.8333, 0.8333, 0.1121], ["Si", 0.6667, 1.0, 0.1121], ["Si", 0.8333, 0.3333, 0.1121], ["Si", 0.0, 0.6667, 0.1121], ["Si", 0.0, 0.1667, 0.1121], ["C", 0.1667, 0.6667, 0.1261], ["C", 0.3333, 0.0, 0.1261], ["C", 0.1667, 0.1667, 0.1261], ["C", 0.3333, 0.5, 0.1261], ["C", 0.5, 0.8333, 0.1261], ["C", 0.5, 0.3333, 0.1261], ["C", 0.6667, 0.6667, 0.1261], ["C", 0.8333, 0.0, 0.1261], ["C", 0.6667, 0.1667, 0.1261], ["C", 0.8333, 0.5, 0.1261], ["C", 0.0, 0.8333, 0.1261], ["C", 0.0, 0.3333, 0.1261], ["Si", 0.1667, 0.6667, 0.1681], ["Si", 0.3333, 0.0, 0.1681], ["Si", 0.1667, 0.1667, 0.1681], ["Si", 0.3333, 0.5, 0.1681], ["Si", 0.5, 0.8333, 0.1681], ["Si", 0.5, 0.3333, 0.1681], ["Si", 0.6667, 0.6667, 0.1681], ["Si", 0.8333, 0.0, 0.1681], ["Si", 0.6667, 0.1667, 0.1681], ["Si", 0.8333, 0.5, 0.1681], ["Si", 0.0, 0.8333, 0.1681], ["Si", 0.0, 0.3333, 0.1681], ["C", 1.0, 0.5, 0.182], ["C", 0.1667, 0.8333, 0.182], ["C", 0.0, 0.0, 0.182], ["C", 0.1667, 0.3333, 0.182], ["C", 0.3333, 0.6667, 0.182], ["C", 0.3333, 0.1667, 0.182], ["C", 0.5, 0.5, 0.182], ["C", 0.6667, 0.8333, 0.182], ["C", 0.5, 1.0, 0.182], ["C", 0.6667, 0.3333, 0.182], ["C", 0.8333, 0.6667, 0.182], ["C", 0.8333, 0.1667, 0.182], ["Si", 1.0, 0.5, 0.2242], ["Si", 0.1667, 0.8333, 0.2242], ["Si", 0.0, 0.0, 0.2242], ["Si", 0.1667, 0.3333, 0.2242], ["Si", 0.3333, 0.6667, 0.2242], ["Si", 0.3333, 0.1667, 0.2242], ["Si", 0.5, 0.5, 0.2242], ["Si", 0.6667, 0.8333, 0.2242], ["Si", 0.5, 1.0, 0.2242], ["Si", 0.6667, 0.3333, 0.2242], ["Si", 0.8333, 0.6667, 0.2242], ["Si", 0.8333, 0.1667, 0.2242], ["C", 0.1667, 0.6667, 0.2382], ["C", 0.3333, 0.0, 0.2382], ["C", 0.1667, 0.1667, 0.2382], ["C", 0.3333, 0.5, 0.2382], ["C", 0.5, 0.8333, 0.2382], ["C", 0.5, 0.3333, 0.2382], ["C", 0.6667, 0.6667, 0.2382], ["C", 0.8333, 0.0, 0.2382], ["C", 0.6667, 0.1667, 0.2382], ["C", 0.8333, 0.5, 0.2382], ["C", 0.0, 0.8333, 0.2382], ["C", 0.0, 0.3333, 0.2382], ["H", 0.1667, 0.6667, 0.262], ["H", 0.3333, 0.0, 0.262], ["H", 0.1667, 0.1667, 0.262], ["H", 0.3333, 0.5, 0.262], ["H", 0.5, 0.8333, 0.262], ["H", 0.5, 0.3333, 0.262], ["H", 0.6667, 0.6667, 0.262], ["H", 0.8333, 0.0, 0.262], ["H", 0.6667, 0.1667, 0.262], ["H", 0.8333, 0.5, 0.262], ["H", 0.0, 0.8333, 0.262], ["H", 0.0, 0.3333, 0.262], ["O", 0.1834, 0.1991, 0.9194], ["Sc", 0.3265, 0.5642, 0.8453], ["Sc", 0.4985, 0.1489, 0.9344], ["O", 0.6833, 0.3642, 0.7015], ["Sc", 0.1507, 0.9868, 0.9236], ["O", 0.0041, 0.0241, 0.96], ["O", 0.4876, 0.4762, 0.9636], ["Al", 0.474, 0.8582, 0.7923], ["O", 0.6607, 0.8183, 0.6502], ["O", 0.1013, 0.2827, 0.6969], ["O", 0.9634, 0.6706, 0.697], ["O", 0.7748, 0.1272, 0.7123], ["Al", 0.6357, 0.314, 0.7791], ["O", 0.1552, 0.8211, 0.9601], ["Sc", 0.289, 0.0487, 0.7996], ["O", 0.3097, 0.4037, 0.8109], ["O", 0.8886, 0.4049, 0.8673], ["Al", 0.656, 0.4806, 0.9434], ["Sc", 0.862, 0.0116, 0.7869], ["O", 0.9967, 0.4833, 0.6448], ["O", 0.0204, 0.1038, 0.7552], ["O", 0.9788, 0.5014, 0.9669], ["Sc", 0.5767, 0.4598, 0.7285], ["Sc", 0.4027, 0.8813, 0.8835], ["O", 0.7069, 0.489, 0.7652], ["O", 0.791, 0.487, 0.9177], ["Sc", 0.2967, 0.3368, 0.6767], ["Al", 0.3316, 0.0864, 0.7202], ["O", 0.6746, 0.3423, 0.6443], ["O", 0.2286, 0.4894, 0.7544], ["O", 0.993, 0.2617, 0.7933], ["Al", 0.7222, 0.0769, 0.8966], ["O", 0.3465, 0.6975, 0.6468], ["O", 0.405, 0.2675, 0.7065], ["O", 0.2802, 0.0695, 0.7569], ["O", 0.924, 0.3897, 0.7506], ["Sc", 0.5224, 0.2034, 0.6725], ["O", 0.7517, 0.2937, 0.8043], ["O", 0.4233, 0.9703, 0.813], ["O", 0.0294, 0.4339, 0.9192], ["O", 0.8462, 0.6723, 0.6459], ["Al", 0.0174, 0.346, 0.6679], ["O", 0.6606, 0.976, 0.7816], ["O", 0.4178, 0.6831, 0.8062], ["O", 0.886, 0.9074, 0.7052], ["O", 0.126, 0.382, 0.8571], ["O", 0.036, 0.7356, 0.7541], ["Al", 0.4863, 0.824, 0.9438], ["Al", 0.7279, 0.3709, 0.8868], ["O", 0.0527, 0.905, 0.8882], ["Al", 0.338, 0.3141, 0.9425], ["O", 0.3323, 0.674, 0.9664], ["O", 0.5003, 0.3387, 0.9225], ["Al", 0.784, 0.2968, 0.722], ["Sc", 0.0244, 0.9248, 0.8455], ["Sc", 0.0302, 0.6052, 0.8466], ["O", 0.3504, 0.0142, 0.9068], ["O", 0.4455, 0.0281, 0.7035], ["Sc", 0.914, 0.6897, 0.7892], ["Sc", 0.0557, 0.6064, 0.7258], ["O", 0.3364, 0.163, 0.9637], ["Al", 0.7334, 0.7826, 0.7273], ["Al", 0.3695, 0.5312, 0.7816], ["O", 0.0696, 0.9116, 0.7982], ["Sc", 0.3247, 0.8398, 0.6722], ["O", 0.1626, 0.9718, 0.7046], ["Al", 0.9279, 0.3811, 0.7901], ["Al", 0.9992, 0.3432, 0.8853], ["O", 0.8698, 0.2042, 0.9607], ["Sc", 0.0061, 0.8516, 0.6753], ["Sc", 0.8417, 0.5047, 0.6713], ["O", 0.1644, 0.3534, 0.6446], ["O", 0.4993, 0.0186, 0.6474], ["Sc", 0.0604, 0.2942, 0.7408], ["O", 0.0093, 0.5562, 0.8042], ["O", 0.8617, 0.1824, 0.6488], ["O", 0.6243, 0.0435, 0.8629], ["O", 0.9796, 0.9958, 0.6482], ["O", 0.6283, 0.8192, 0.9637], ["O", 0.179, 0.33, 0.9634], ["Sc", 0.053, 0.9362, 0.7456], ["O", 0.5872, 0.3009, 0.8609], ["O", 0.6052, 0.8322, 0.7126], ["Sc", 0.1069, 0.238, 0.8259], ["O", 0.8228, 0.8177, 0.7627], ["O", 0.4518, 0.5063, 0.8625], ["O", 0.2474, 0.7066, 0.858], ["O", 0.7855, 0.6327, 0.964], ["O", 0.3325, 0.7403, 0.9161], ["O", 0.926, 0.7076, 0.837], ["Sc", 0.8057, 0.0048, 0.6799], ["Sc", 0.1582, 0.6383, 0.9402], ["O", 0.2306, 0.138, 0.8367], ["O", 0.492, 0.9863, 0.9635], ["O", 0.503, 0.504, 0.6462], ["O", 0.1682, 0.8443, 0.6469], ["O", 0.6251, 0.2042, 0.7488], ["O", 0.2458, 0.6968, 0.7052], ["O", 0.7071, 0.2261, 0.9129], ["O", 0.4029, 0.5366, 0.6939], ["O", 0.9418, 0.4079, 0.6967], ["O", 0.6762, 0.3328, 0.9645], ["Al", 0.8527, 0.3674, 0.9404], ["O", 0.4109, 0.8249, 0.7553], ["Sc", 0.5823, 0.9989, 0.7366], ["Sc", 0.5979, 0.1568, 0.8318], ["Sc", 0.4303, 0.3364, 0.8423], ["O", 0.5854, 0.9232, 0.9123], ["O", 0.4868, 0.2511, 0.804], ["O", 0.915, 0.162, 0.9015], ["Sc", 0.3861, 0.6569, 0.7271], ["Al", 0.564, 0.6481, 0.6727], ["O", 0.9289, 0.0338, 0.8298], ["Al", 0.0233, 0.1844, 0.9391], ["O", 0.3496, 0.1945, 0.6479], ["O", 0.6772, 0.6318, 0.7019], ["O", 0.5032, 0.576, 0.7536]]}, "structure_after_r2scan": {"lattice_angstrom": [[9.228, 5.328, 0.0], [-9.228, 5.328, 0.0], [0.0, 0.0, 44.928]], "sites_fractional": [["Si", 0.0026, 0.4999, 0.6086], ["Si", 0.1684, 0.8359, 0.6099], ["Si", 0.9988, 0.0014, 0.6115], ["Si", 0.1695, 0.3394, 0.6083], ["Si", 0.3371, 0.6721, 0.6108], ["Si", 0.3362, 0.1714, 0.6107], ["Si", 0.5029, 0.5013, 0.6095], ["Si", 0.6662, 0.8308, 0.6121], ["Si", 0.5024, 0.0042, 0.6104], ["Si", 0.6696, 0.3362, 0.608], ["Si", 0.8374, 0.6688, 0.6098], ["Si", 0.8393, 0.1704, 0.6109], ["C", 0.1688, 0.6689, 0.5962], ["C", 0.3352, 0.0034, 0.5965], ["C", 0.1674, 0.1685, 0.5972], ["C", 0.3375, 0.5049, 0.5959], ["C", 0.5043, 0.8374, 0.5969], ["C", 0.5015, 0.335, 0.5954], ["C", 0.6695, 0.6686, 0.5966], ["C", 0.832, 0.9998, 0.5976], ["C", 0.671, 0.1685, 0.5965], ["C", 0.8366, 0.5026, 0.5953], ["C", 0.0025, 0.8372, 0.5963], ["C", 0.0015, 0.3339, 0.5948], ["Si", 0.1671, 0.6671, 0.5541], ["Si", 0.3335, 0.0007, 0.5543], ["Si", 0.1666, 0.1663, 0.5544], ["Si", 0.3342, 0.5013, 0.554], ["Si", 0.5012, 0.8341, 0.5545], ["Si", 0.4998, 0.3334, 0.5537], ["Si", 0.6671, 0.6673, 0.5542], ["Si", 0.8324, 0.9995, 0.5547], ["Si", 0.6676, 0.1664, 0.5541], ["Si", 0.8339, 0.5006, 0.5536], ["Si", 0.0005, 0.8342, 0.5542], ["Si", 0.9997, 0.3329, 0.5534], ["C", 0.1667, 0.5, 0.54], ["C", 0.3333, 0.8333, 0.54], ["C", 0.1667, 1.0, 0.54], ["C", 0.3333, 0.3333, 0.54], ["C", 0.5, 0.6667, 0.54], ["C", 0.5, 0.1667, 0.54], ["C", 0.6667, 0.5, 0.54], ["C", 0.8333, 0.8333, 0.54], ["C", 0.6667, 1.0, 0.54], ["C", 0.8333, 0.3333, 0.54], ["C", 0.0, 0.6667, 0.54], ["C", 0.0, 0.1667, 0.54], ["Si", 0.1667, 0.5, 0.4979], ["Si", 0.3333, 0.8333, 0.4979], ["Si", 0.1667, 1.0, 0.4979], ["Si", 0.3333, 0.3333, 0.4979], ["Si", 0.5, 0.6667, 0.4979], ["Si", 0.5, 0.1667, 0.4979], ["Si", 0.6667, 0.5, 0.4979], ["Si", 0.8333, 0.8333, 0.4979], ["Si", 0.6667, 1.0, 0.4979], ["Si", 0.8333, 0.3333, 0.4979], ["Si", 0.0, 0.6667, 0.4979], ["Si", 0.0, 0.1667, 0.4979], ["C", 0.1667, 0.6667, 0.4838], ["C", 0.3333, 0.0, 0.4838], ["C", 0.1667, 0.1667, 0.4838], ["C", 0.3333, 0.5, 0.4838], ["C", 0.5, 0.8333, 0.4838], ["C", 0.5, 0.3333, 0.4838], ["C", 0.6667, 0.6667, 0.4838], ["C", 0.8333, 0.0, 0.4838], ["C", 0.6667, 0.1667, 0.4838], ["C", 0.8333, 0.5, 0.4838], ["C", 0.0, 0.8333, 0.4838], ["C", 0.0, 0.3333, 0.4838], ["Si", 0.1667, 0.6667, 0.4418], ["Si", 0.3333, 0.0, 0.4418], ["Si", 0.1667, 0.1667, 0.4418], ["Si", 0.3333, 0.5, 0.4418], ["Si", 0.5, 0.8333, 0.4418], ["Si", 0.5, 0.3333, 0.4418], ["Si", 0.6667, 0.6667, 0.4418], ["Si", 0.8333, 0.0, 0.4418], ["Si", 0.6667, 0.1667, 0.4418], ["Si", 0.8333, 0.5, 0.4418], ["Si", 0.0, 0.8333, 0.4418], ["Si", 0.0, 0.3333, 0.4418], ["C", 1.0, 0.5, 0.4279], ["C", 0.1667, 0.8333, 0.4279], ["C", 0.0, 0.0, 0.4279], ["C", 0.1667, 0.3333, 0.4279], ["C", 0.3333, 0.6667, 0.4279], ["C", 0.3333, 0.1667, 0.4279], ["C", 0.5, 0.5, 0.4279], ["C", 0.6667, 0.8333, 0.4279], ["C", 0.5, 1.0, 0.4279], ["C", 0.6667, 0.3333, 0.4279], ["C", 0.8333, 0.6667, 0.4279], ["C", 0.8333, 0.1667, 0.4279], ["Si", 1.0, 0.5, 0.3858], ["Si", 0.1667, 0.8333, 0.3858], ["Si", 0.0, 0.0, 0.3858], ["Si", 0.1667, 0.3333, 0.3858], ["Si", 0.3333, 0.6667, 0.3858], ["Si", 0.3333, 0.1667, 0.3858], ["Si", 0.5, 0.5, 0.3858], ["Si", 0.6667, 0.8333, 0.3858], ["Si", 0.5, 1.0, 0.3858], ["Si", 0.6667, 0.3333, 0.3858], ["Si", 0.8333, 0.6667, 0.3858], ["Si", 0.8333, 0.1667, 0.3858], ["C", 0.1667, 0.6667, 0.3718], ["C", 0.3333, 0.0, 0.3718], ["C", 0.1667, 0.1667, 0.3718], ["C", 0.3333, 0.5, 0.3718], ["C", 0.5, 0.8333, 0.3718], ["C", 0.5, 0.3333, 0.3718], ["C", 0.6667, 0.6667, 0.3718], ["C", 0.8333, 0.0, 0.3718], ["C", 0.6667, 0.1667, 0.3718], ["C", 0.8333, 0.5, 0.3718], ["C", 0.0, 0.8333, 0.3718], ["C", 0.0, 0.3333, 0.3718], ["H", 0.1667, 0.6667, 0.3479], ["H", 0.3333, 0.0, 0.3479], ["H", 0.1667, 0.1667, 0.3479], ["H", 0.3333, 0.5, 0.3479], ["H", 0.5, 0.8333, 0.3479], ["H", 0.5, 0.3333, 0.3479], ["H", 0.6667, 0.6667, 0.3479], ["H", 0.8333, 0.0, 0.3479], ["H", 0.6667, 0.1667, 0.3479], ["H", 0.8333, 0.5, 0.3479], ["H", 0.0, 0.8333, 0.3479], ["H", 0.0, 0.3333, 0.3479], ["Si", 0.9941, 0.4977, 0.0027], ["Si", 0.161, 0.8285, 0.9971], ["Si", 0.9968, 0.9989, 0.997], ["Si", 0.168, 0.3321, 0.0002], ["Si", 0.331, 0.6644, 0.0027], ["Si", 0.3314, 0.1612, 0.0007], ["Si", 0.4973, 0.4966, 0.0002], ["Si", 0.6583, 0.8272, 0.9989], ["Si", 0.4968, 0.9936, 0.0003], ["Si", 0.667, 0.3302, 0.0017], ["Si", 0.8222, 0.6588, 0.9986], ["Si", 0.838, 0.1691, 0.9979], ["C", 0.1628, 0.6654, 0.0142], ["C", 0.3293, 0.9943, 0.0131], ["C", 0.1645, 0.1629, 0.0134], ["C", 0.3321, 0.4971, 0.0143], ["C", 0.4971, 0.8312, 0.0154], ["C", 0.4986, 0.3295, 0.0141], ["C", 0.6617, 0.664, 0.0141], ["C", 0.8306, 0.9982, 0.0115], ["C", 0.6671, 0.1627, 0.0129], ["C", 0.8288, 0.4978, 0.0155], ["C", 0.9947, 0.8301, 0.011], ["C", 0.0009, 0.3322, 0.0141], ["Si", 0.1659, 0.6672, 0.0562], ["Si", 0.332, 0.9983, 0.0556], ["Si", 0.1659, 0.1655, 0.0557], ["Si", 0.3333, 0.4993, 0.0563], ["Si", 0.4999, 0.8333, 0.0565], ["Si", 0.4999, 0.3329, 0.0561], ["Si", 0.6657, 0.6662, 0.0558], ["Si", 0.8329, 0.9997, 0.0548], ["Si", 0.6672, 0.1656, 0.0557], ["Si", 0.8322, 0.5, 0.0566], ["Si", 0.9989, 0.8329, 0.0546], ["Si", 0.0002, 0.3325, 0.0561], ["C", 0.1667, 0.5, 0.0699], ["C", 0.3333, 0.8333, 0.0699], ["C", 0.1667, 1.0, 0.0699], ["C", 0.3333, 0.3333, 0.0699], ["C", 0.5, 0.6667, 0.0699], ["C", 0.5, 0.1667, 0.0699], ["C", 0.6667, 0.5, 0.0699], ["C", 0.8333, 0.8333, 0.0699], ["C", 0.6667, 1.0, 0.0699], ["C", 0.8333, 0.3333, 0.0699], ["C", 0.0, 0.6667, 0.0699], ["C", 0.0, 0.1667, 0.0699], ["Si", 0.1667, 0.5, 0.1121], ["Si", 0.3333, 0.8333, 0.1121], ["Si", 0.1667, 1.0, 0.1121], ["Si", 0.3333, 0.3333, 0.1121], ["Si", 0.5, 0.6667, 0.1121], ["Si", 0.5, 0.1667, 0.1121], ["Si", 0.6667, 0.5, 0.1121], ["Si", 0.8333, 0.8333, 0.1121], ["Si", 0.6667, 1.0, 0.1121], ["Si", 0.8333, 0.3333, 0.1121], ["Si", 0.0, 0.6667, 0.1121], ["Si", 0.0, 0.1667, 0.1121], ["C", 0.1667, 0.6667, 0.1261], ["C", 0.3333, 0.0, 0.1261], ["C", 0.1667, 0.1667, 0.1261], ["C", 0.3333, 0.5, 0.1261], ["C", 0.5, 0.8333, 0.1261], ["C", 0.5, 0.3333, 0.1261], ["C", 0.6667, 0.6667, 0.1261], ["C", 0.8333, 0.0, 0.1261], ["C", 0.6667, 0.1667, 0.1261], ["C", 0.8333, 0.5, 0.1261], ["C", 0.0, 0.8333, 0.1261], ["C", 0.0, 0.3333, 0.1261], ["Si", 0.1667, 0.6667, 0.1681], ["Si", 0.3333, 0.0, 0.1681], ["Si", 0.1667, 0.1667, 0.1681], ["Si", 0.3333, 0.5, 0.1681], ["Si", 0.5, 0.8333, 0.1681], ["Si", 0.5, 0.3333, 0.1681], ["Si", 0.6667, 0.6667, 0.1681], ["Si", 0.8333, 0.0, 0.1681], ["Si", 0.6667, 0.1667, 0.1681], ["Si", 0.8333, 0.5, 0.1681], ["Si", 0.0, 0.8333, 0.1681], ["Si", 0.0, 0.3333, 0.1681], ["C", 1.0, 0.5, 0.182], ["C", 0.1667, 0.8333, 0.182], ["C", 0.0, 0.0, 0.182], ["C", 0.1667, 0.3333, 0.182], ["C", 0.3333, 0.6667, 0.182], ["C", 0.3333, 0.1667, 0.182], ["C", 0.5, 0.5, 0.182], ["C", 0.6667, 0.8333, 0.182], ["C", 0.5, 1.0, 0.182], ["C", 0.6667, 0.3333, 0.182], ["C", 0.8333, 0.6667, 0.182], ["C", 0.8333, 0.1667, 0.182], ["Si", 1.0, 0.5, 0.2242], ["Si", 0.1667, 0.8333, 0.2242], ["Si", 0.0, 0.0, 0.2242], ["Si", 0.1667, 0.3333, 0.2242], ["Si", 0.3333, 0.6667, 0.2242], ["Si", 0.3333, 0.1667, 0.2242], ["Si", 0.5, 0.5, 0.2242], ["Si", 0.6667, 0.8333, 0.2242], ["Si", 0.5, 1.0, 0.2242], ["Si", 0.6667, 0.3333, 0.2242], ["Si", 0.8333, 0.6667, 0.2242], ["Si", 0.8333, 0.1667, 0.2242], ["C", 0.1667, 0.6667, 0.2382], ["C", 0.3333, 0.0, 0.2382], ["C", 0.1667, 0.1667, 0.2382], ["C", 0.3333, 0.5, 0.2382], ["C", 0.5, 0.8333, 0.2382], ["C", 0.5, 0.3333, 0.2382], ["C", 0.6667, 0.6667, 0.2382], ["C", 0.8333, 0.0, 0.2382], ["C", 0.6667, 0.1667, 0.2382], ["C", 0.8333, 0.5, 0.2382], ["C", 0.0, 0.8333, 0.2382], ["C", 0.0, 0.3333, 0.2382], ["H", 0.1667, 0.6667, 0.262], ["H", 0.3333, 0.0, 0.262], ["H", 0.1667, 0.1667, 0.262], ["H", 0.3333, 0.5, 0.262], ["H", 0.5, 0.8333, 0.262], ["H", 0.5, 0.3333, 0.262], ["H", 0.6667, 0.6667, 0.262], ["H", 0.8333, 0.0, 0.262], ["H", 0.6667, 0.1667, 0.262], ["H", 0.8333, 0.5, 0.262], ["H", 0.0, 0.8333, 0.262], ["H", 0.0, 0.3333, 0.262], ["O", 0.1846, 0.1936, 0.9193], ["Sc", 0.3237, 0.5498, 0.8447], ["Sc", 0.4993, 0.1452, 0.9349], ["O", 0.6828, 0.3523, 0.7016], ["Sc", 0.1529, 0.9811, 0.9239], ["O", 0.0041, 0.0196, 0.9601], ["O", 0.4879, 0.4721, 0.9634], ["Al", 0.4739, 0.8423, 0.7919], ["O", 0.6636, 0.8162, 0.6503], ["O", 0.0949, 0.2681, 0.6958], ["O", 0.9638, 0.6625, 0.6973], ["O", 0.7779, 0.1157, 0.7122], ["Al", 0.635, 0.2988, 0.7791], ["O", 0.1568, 0.8188, 0.96], ["Sc", 0.2893, 0.0321, 0.7996], ["O", 0.3033, 0.3846, 0.8107], ["O", 0.8853, 0.3913, 0.8672], ["Al", 0.6575, 0.4768, 0.9431], ["Sc", 0.8617, 0.9922, 0.7864], ["O", 0.9952, 0.4798, 0.6449], ["O", 0.0177, 0.0852, 0.7542], ["O", 0.98, 0.4981, 0.9667], ["Sc", 0.5765, 0.4467, 0.7286], ["Sc", 0.4044, 0.8732, 0.8838], ["O", 0.7081, 0.4749, 0.7656], ["O", 0.7915, 0.4804, 0.9173], ["Sc", 0.2955, 0.3288, 0.6761], ["Al", 0.3338, 0.0756, 0.7203], ["O", 0.672, 0.3375, 0.6444], ["O", 0.2219, 0.4723, 0.7539], ["O", 0.9892, 0.2406, 0.7928], ["Al", 0.7224, 0.0686, 0.8975], ["O", 0.3481, 0.6924, 0.6467], ["O", 0.4036, 0.2566, 0.7064], ["O", 0.2815, 0.056, 0.7568], ["O", 0.9216, 0.3735, 0.7504], ["Sc", 0.5205, 0.1949, 0.672], ["O", 0.751, 0.2773, 0.8039], ["O", 0.4255, 0.9554, 0.813], ["O", 0.0303, 0.43, 0.9187], ["O", 0.8482, 0.6679, 0.646], ["Al", 0.0172, 0.3418, 0.6673], ["O", 0.6607, 0.9578, 0.7808], ["O", 0.4141, 0.665, 0.8052], ["O", 0.8872, 0.8974, 0.7039], ["O", 0.1218, 0.3691, 0.8567], ["O", 0.0368, 0.7182, 0.7545], ["Al", 0.4858, 0.8189, 0.9443], ["Al", 0.7263, 0.361, 0.8868], ["O", 0.0564, 0.8929, 0.8884], ["Al", 0.3396, 0.3111, 0.9422], ["O", 0.3316, 0.6708, 0.9664], ["O", 0.5013, 0.3346, 0.922], ["Al", 0.7823, 0.2835, 0.7218], ["Sc", 0.0249, 0.9092, 0.8454], ["Sc", 0.0318, 0.5893, 0.8464], ["O", 0.3535, 0.0084, 0.9071], ["O", 0.4475, 0.0179, 0.7033], ["Sc", 0.9114, 0.6696, 0.789], ["Sc", 0.0553, 0.5916, 0.7254], ["O", 0.3378, 0.1604, 0.9635], ["Al", 0.7374, 0.7732, 0.7259], ["Al", 0.3614, 0.5102, 0.7813], ["O", 0.0688, 0.8966, 0.7974], ["Sc", 0.3248, 0.8315, 0.6723], ["O", 0.1653, 0.9588, 0.7048], ["Al", 0.9271, 0.3628, 0.7898], ["Al", 0.9987, 0.3341, 0.8855], ["O", 0.8702, 0.2015, 0.9607], ["Sc", 0.0086, 0.8431, 0.6747], ["Sc", 0.8386, 0.4978, 0.6714], ["O", 0.1656, 0.3522, 0.6446], ["O", 0.4968, 0.0136, 0.647], ["Sc", 0.0537, 0.2743, 0.7401], ["O", 0.0095, 0.5371, 0.8042], ["O", 0.8628, 0.1797, 0.6482], ["O", 0.6261, 0.0353, 0.8636], ["O", 0.9831, 0.9926, 0.6481], ["O", 0.6277, 0.8133, 0.9638], ["O", 0.179, 0.3261, 0.9632], ["Sc", 0.0563, 0.919, 0.7459], ["O", 0.5867, 0.2895, 0.8607], ["O", 0.6013, 0.8146, 0.7129], ["Sc", 0.1031, 0.2211, 0.8262], ["O", 0.8226, 0.8, 0.7614], ["O", 0.4482, 0.4906, 0.8617], ["O", 0.2493, 0.6944, 0.8577], ["O", 0.7868, 0.6288, 0.9637], ["O", 0.332, 0.7339, 0.9162], ["O", 0.9286, 0.6922, 0.8363], ["Sc", 0.8201, 0.005, 0.6784], ["Sc", 0.1579, 0.6355, 0.9404], ["O", 0.2288, 0.1207, 0.8366], ["O", 0.4927, 0.9825, 0.9635], ["O", 0.5036, 0.5015, 0.646], ["O", 0.1704, 0.8389, 0.6468], ["O", 0.6238, 0.1905, 0.7485], ["O", 0.246, 0.6852, 0.7051], ["O", 0.7066, 0.218, 0.9132], ["O", 0.4004, 0.5275, 0.6935], ["O", 0.9392, 0.398, 0.6964], ["O", 0.6771, 0.3298, 0.9643], ["Al", 0.8541, 0.3626, 0.9406], ["O", 0.4101, 0.8141, 0.7551], ["Sc", 0.5826, 0.9847, 0.7361], ["Sc", 0.5984, 0.1441, 0.8319], ["Sc", 0.4274, 0.3198, 0.8422], ["O", 0.5854, 0.914, 0.9126], ["O", 0.4855, 0.2355, 0.804], ["O", 0.9157, 0.1544, 0.9023], ["Sc", 0.3836, 0.6429, 0.7275], ["Al", 0.5632, 0.6433, 0.6729], ["O", 0.9278, 0.015, 0.8296], ["Al", 0.0254, 0.1796, 0.9396], ["O", 0.3486, 0.1898, 0.6476], ["O", 0.6755, 0.6191, 0.7015], ["O", 0.4936, 0.55, 0.7537]]}, "definitions": "The barrier for holes is the channel's valence edge less the insulator's, and that for electrons is the insulator's conduction edge less the channel's. By our own rule, the glass's valence edge passes over one filled level for every 20 anions, which in oxides usually puts it 0.2 to 0.7 eV under the highest, and with nitrogen can put it further. Its conduction edge passes over up to as many empty levels that are spread over fewer than ten atoms.", "run_times": ["r²SCAN and HSE06 on the channel's crystal (8 atoms): 8 s on 16 vCPUs (Intel Xeon).", "melt, quench and vibrations of the glass with PET-MAD, 6 runs (115 atoms): 2,468 to 2,528 s each on 4 vCPUs (AMD EPYC).", "r²SCAN relaxation of the glass in the DFT code, 6 runs (115 atoms): 87 to 407 s each on 16 vCPUs (AMD EPYC, Intel Xeon).", "levels of the glass in the DFT code, once with HSE06 and twice with dielectric-dependent PBE0, 6 runs (115 atoms): 326 to 812 s each on 16 vCPUs (AMD EPYC, Intel Xeon).", "melt and quench of the insulator on the channel with PET-MAD, 10 runs (285 atoms): 1,227 to 1,672 s each on 16 vCPUs (AMD EPYC).", "r²SCAN relaxation of the stack in the DFT code, 10 runs (381 atoms): 193 to 464 s each on 16 vCPUs (AMD EPYC, Intel Xeon)."]}